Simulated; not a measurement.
{"formula": "NaBi2OsO6", "space_group": "R3", "property": "magnetic ground state among collinear orders", "method": {"name": "r²SCAN", "program": "dft", "known_error": "On insulators without a U in our tests, it told rightly whether a magnet has a net moment or is an antiferromagnet in 124 of 135, missed measured ordered moments by 0.4 μB on average, and gave an order to 9 of 22 that really have none. Its competing phases and elements may have used any of our builds. Put on one zero, their energies agreed within 0.13 meV per atom in nine of ten, but about one magnetic run in fifty ended in another state."}, "notes": ["The moments are spins alone, and a site's is that within a sphere whose radius is about 0.4 of its atom's shortest bond. That holds only a third to three quarters of a 4d or 5d ion's spin.", "A label such as O1 counts that element's sites, in the structure's order.", "The values with spin–orbit coupling rest on a further run, with no atom moved and the spins started along c. All the others leave it out.", "With spin–orbit coupling a gap in r²SCAN is usually too narrow, so it needn't be nearer the real one than the gap without.", "The magnetic orders were compared without spin–orbit coupling, which is strong on Os, and can change which is lowest."], "caution": "Some of these results are doubtful; see the notes after them.", "values": {"magnetic_order": "antiferromagnetic", "kind_of_order_is_decided_in_this_method": true, "net_moment_μB_per_formula_unit": 0.0, "site_moments_μB": {"Os": [1.31, -1.31], "O1": [0.06, -0.06], "O2": [0.13, -0.13]}, "with_spin_orbit": {"sizes_of_spin_moments_μB": {"Os": 1.24}}, "without_it_on_the_same_k_points": {"sizes_of_spin_moments_μB": {"Os": 1.31}}, "list_of_orders": [{"order": "the ground state's order (spins opposed in 2/3 of the Os–Os pairs at 5.76 Å and 2/3 at 5.83 Å)", "energy_meV_per_magnetic_atom": -55}, {"order": "spins opposed in 2/3 of the Os–Os pairs at 5.76 Å and 1/3 at 5.83 Å", "energy_meV_per_magnetic_atom": -47}, {"order": "spins opposed in none of the Os–Os pairs at 5.76 Å and all at 5.83 Å", "energy_meV_per_magnetic_atom": -26}, {"order": "parallel spins", "energy_meV_per_magnetic_atom": 0}]}, "structure": {"cell": {"a": 5.753, "c": 14.374}, "sites": [["Na", "3a", 0, 0, 0], ["Bi", "3a", 0, 0, 0.2203], ["Bi", "3a", 0, 0, 0.7253], ["Os", "3a", 0, 0, 0.5137], ["O", "9b", 0.0337, 0.7558, 0.6023], ["O", "9b", 0.0791, 0.3419, 0.1119]], "relaxed_in": "r²SCAN", "starting_structure": "a calculated one from the Alexandria database"}, "ground_state": {"method": "r²SCAN", "program": "dft", "energy_above_hull_meV_per_atom": 35}, "notes_on_the_results": {"notes": ["By their coarse meshes of k-points, the list's energies can be several meV off.", "Spins are opposed in 2/3 of the Os–Os pairs at 5.75 Å and in 2/3 at 5.83 Å. The spins form alternating (012) layers, 4.1 Å apart.", "This is the lowest state found from five collinear starts. The list's distances and energies, per Os, are from rougher runs with fewer k-points, on the structure relaxed from parallel spins. With the two compared states relaxed and with the full k-points, this state lies 57 meV per Os below parallel spins. The list leaves out the state without moments, which lies at +698.", "In its magnetic order, a distortion strains the crystal by up to 0.3% and shifts atoms by up to 0.02 Å, which is averaged out in the structure that is given.", "Without a U, the gap in r²SCAN of a compound with moments on an open d shell can be several times too narrow."]}}